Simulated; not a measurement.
{"material": "amorphous Al₀.₆Ti₀.₄O₁.₇ on GaSb", "family": "amorphous insulators on silicon, germanium and other cubic channels", "design": {"channel": "GaSb", "host": "Al", "guest": "Ti", "share": 0.4, "nitrogen": 0}, "what": "one periodic stack of amorphous Al₀.₆Ti₀.₄O₁.₇ and GaSb(001), with two interfaces", "formula": "Al38Ga48Ti25O119Sb40", "method": "A stack is periodic, with two abrupt interfaces on GaSb(001), and has no native oxide, interlayer, hydrogen or fixed charge. Both of the channel's faces end in Ga. The insulator has just enough extra anions to take the electrons of the faces' cut bonds. The insulator was melted and quenched between the faces by the learned potential PET-MAD, with every mass set to 25 u, under restraints that keep the channel whole, its back bonds free of anions, the anions apart and the film unpolarised. Then r²SCAN relaxed it for up to about eight steps at one k-point, with the channel's inner planes held, and lined up the two sides by the potentials at their atoms. The insulator's edges are medians over 6 cells of the glass alone, which PET-MAD quenched and r²SCAN relaxed. They are from PBE0 with 1/ε∞ of exact exchange, in one snapshot of PET-MAD's zero-point and 300 K vibrations. The channel's edges are HSE06's at r²SCAN's lattice, with the valence edge raised as spin–orbit coupling raises r²SCAN's. The code is our DFT code, but for the channel's lattice and spin–orbit shift and the glass's ε∞, which are VASP's.", "check_against_measurements": {"summary": "This method failed its check, against internal photoemission from one group on 12 channels and photoemission from seven groups on silicon. Between channels, a change in the insulator's conduction edge over the channel's valence edge was 0.68 eV off (root mean square), where 0.5 was allowed and predicting no change gives 0.70. A change of insulator was 0.69 eV off for electrons, against 0.64, and 0.87 for holes, against 0.92. Without silica, both were about twice as far off as predicting no change. Against internal photoemission, the conduction edges of insulators other than silica lay 0.5 eV too low on silicon, on average, and 0.5 eV too high on germanium. Barriers for holes were 0.7 eV too high on average, and Al₂O₃'s and HfO₂'s on silicon 0.9 to 2.3 eV too high. Nine of the alloy channels weren't compared, SiGe among them. The channel's gap, which the barrier for electrons subtracts, is unchecked, as are the density, the permittivity and the bonds.", "properties": {}}, "caveats": ["The potential feels no long-range field, and it sets where the ions near the interface end up, and so the interface's dipole. Melting eight pairs again in r²SCAN moved their mean barriers by up to 0.7 eV, and the standard errors leave that out.", "A stack has a gap if r²SCAN gives it over 0.3 eV at its one k-point. The others are averaged in, and the mean is unsound if they are the majority.", "By our own rule, a cell is partly crystallised if its cations' strongest Bragg peak is over half a perfect crystal's. Glassy ones have 0.15 to 0.4 of it, and some lie between.", "The hybrid's gaps of these glasses can miss those of real films by about 2 eV either way. Silica's is 9.9 eV against a measured 8.9 (Afanas'ev and Stesmans, 2000)."], "against_photoemission": "This very pair wasn't compared. In the check's Al₂O₃ on GaSb, the insulator's conduction edge over the channel's valence edge is within 0.1 eV of one group's measured value, and the barrier for holes is 1.14 eV above what follows from that group's gap of the insulator. This design may miss by another amount.", "this_stack": {"electron_barrier_ev": 1.857, "hole_barrier_ev": 3.481, "r2scan_gap_at_one_k_point_ev": 1.176}, "mean_of_all_stacks": {"electron_barrier_ev": 1.525, "hole_barrier_ev": 3.812, "percent_with_a_gap": 100.0}, "partly_crystallised": false, "strongest_bragg_peak_of_the_cations": 0.283, "mean_atom_of_the_channel_faces": {"bonds_to_insulator_anions": 2.0, "bonds_to_insulator_cations": 0.25, "bonds_along_the_face": 0.0, "share_with_under_four_bonds": 0.062}, "largest_force_left_ev_angstrom": 0.124, "quench_ps": 13.8, "structure_from_learned_potential": {"lattice_angstrom": [[12.272, 0.0, 0.0], [0.0, 12.272, 0.0], [0.0, 0.0, 32.958]], "sites_fractional": [["Ga", 0.9775, 0.9951, 0.4631], ["Ga", 0.2856, 0.2637, 0.449], ["Ga", 0.014, 0.4927, 0.4789], ["Ga", 0.2028, 0.7241, 0.4583], ["Ga", 0.5219, 0.9674, 0.4662], ["Ga", 0.7793, 0.2964, 0.4676], ["Ga", 0.4751, 0.4693, 0.4645], ["Ga", 0.7867, 0.7714, 0.4608], ["Sb", 0.1207, 0.3754, 0.4201], ["Sb", 0.3933, 0.1032, 0.4191], ["Sb", 0.1117, 0.8781, 0.4159], ["Sb", 0.3673, 0.6209, 0.4216], ["Sb", 0.6294, 0.3833, 0.4182], ["Sb", 0.8645, 0.1353, 0.4203], ["Sb", 0.633, 0.859, 0.4127], ["Sb", 0.8883, 0.6121, 0.4235], ["Ga", 0.9971, 0.2473, 0.3731], ["Ga", 0.2501, 0.9976, 0.3727], ["Ga", 0.996, 0.7443, 0.372], ["Ga", 0.248, 0.4983, 0.3725], ["Ga", 0.5043, 0.2492, 0.3735], ["Ga", 0.7494, 0.0035, 0.3721], ["Ga", 0.4933, 0.742, 0.3718], ["Ga", 0.7529, 0.5061, 0.3728], ["Sb", 0.125, 0.125, 0.3258], ["Sb", 0.375, 0.375, 0.3258], ["Sb", 0.125, 0.625, 0.3258], ["Sb", 0.375, 0.875, 0.3258], ["Sb", 0.625, 0.125, 0.3258], ["Sb", 0.875, 0.375, 0.3258], ["Sb", 0.625, 0.625, 0.3258], ["Sb", 0.875, 0.875, 0.3258], ["Ga", 0.0, 0.0, 0.2793], ["Ga", 0.25, 0.25, 0.2793], ["Ga", 0.0, 0.5, 0.2793], ["Ga", 0.25, 0.75, 0.2793], ["Ga", 0.5, 0.0, 0.2793], ["Ga", 0.75, 0.25, 0.2793], ["Ga", 0.5, 0.5, 0.2793], ["Ga", 0.75, 0.75, 0.2793], ["Sb", 0.125, 0.375, 0.2327], ["Sb", 0.375, 0.125, 0.2327], ["Sb", 0.125, 0.875, 0.2327], ["Sb", 0.375, 0.625, 0.2327], ["Sb", 0.625, 0.375, 0.2327], ["Sb", 0.875, 0.125, 0.2327], ["Sb", 0.625, 0.875, 0.2327], ["Sb", 0.875, 0.625, 0.2327], ["Ga", 0.0, 0.25, 0.1862], ["Ga", 0.25, 0.0, 0.1862], ["Ga", 0.0, 0.75, 0.1862], ["Ga", 0.25, 0.5, 0.1862], ["Ga", 0.5, 0.25, 0.1862], ["Ga", 0.75, 0.0, 0.1862], ["Ga", 0.5, 0.75, 0.1862], ["Ga", 0.75, 0.5, 0.1862], ["Sb", 0.125, 0.125, 0.1396], ["Sb", 0.375, 0.375, 0.1396], ["Sb", 0.125, 0.625, 0.1396], ["Sb", 0.375, 0.875, 0.1396], ["Sb", 0.625, 0.125, 0.1396], ["Sb", 0.875, 0.375, 0.1396], ["Sb", 0.625, 0.625, 0.1396], ["Sb", 0.875, 0.875, 0.1396], ["Ga", 0.0024, 0.9989, 0.092], ["Ga", 0.2516, 0.2529, 0.0945], ["Ga", 0.9951, 0.5001, 0.0944], ["Ga", 0.2564, 0.7519, 0.0914], ["Ga", 0.4976, 0.0012, 0.0912], ["Ga", 0.7531, 0.2499, 0.0937], ["Ga", 0.4905, 0.5094, 0.0916], ["Ga", 0.7482, 0.7497, 0.091], ["Sb", 0.1294, 0.3845, 0.051], ["Sb", 0.3769, 0.1402, 0.0453], ["Sb", 0.1514, 0.8997, 0.0469], ["Sb", 0.3738, 0.6363, 0.0382], ["Sb", 0.6322, 0.3892, 0.0515], ["Sb", 0.8773, 0.127, 0.0463], ["Sb", 0.6226, 0.8761, 0.044], ["Sb", 0.8773, 0.6223, 0.0446], ["Ga", 0.0226, 0.2444, 0.0057], ["Ga", 0.2283, 0.0667, 0.9929], ["Ga", 0.0323, 0.7503, 0.0141], ["Ga", 0.209, 0.5367, 0.9993], ["Ga", 0.5384, 0.2436, 0.0064], ["Ga", 0.7314, 0.0227, 0.0013], ["Ga", 0.4795, 0.7902, 0.9909], ["Ga", 0.7502, 0.4967, 0.996], ["O", 0.0095, 0.6534, 0.846], ["O", 0.7396, 0.1767, 0.9148], ["Ti", 0.829, 0.4349, 0.7692], ["O", 0.4159, 0.9685, 0.5776], ["O", 0.9836, 0.7476, 0.9184], ["Al", 0.9, 0.1267, 0.5803], ["Ti", 0.6722, 0.9954, 0.7417], ["O", 0.2364, 0.9952, 0.5424], ["O", 0.928, 0.8294, 0.6271], ["Al", 0.1643, 0.331, 0.8496], ["O", 0.3665, 0.9047, 0.7826], ["O", 0.369, 0.7614, 0.5773], ["Ti", 0.3166, 0.7791, 0.7622], ["Al", 0.588, 0.4874, 0.7493], ["Ti", 0.8436, 0.1477, 0.664], ["O", 0.4647, 0.5175, 0.6879], ["Al", 0.0774, 0.4058, 0.9329], ["Ti", 0.3378, 0.8773, 0.5392], ["O", 0.4991, 0.34, 0.8258], ["Ti", 0.3951, 0.9897, 0.9244], ["O", 0.5453, 0.0609, 0.748], ["O", 0.2073, 0.0568, 0.7131], ["O", 0.471, 0.7467, 0.7487], ["O", 0.96, 0.1895, 0.6275], ["O", 0.9243, 0.9327, 0.899], ["O", 0.3336, 0.2203, 0.7633], ["Al", 0.1002, 0.1203, 0.682], ["Al", 0.6572, 0.3619, 0.6725], ["Al", 0.1591, 0.3537, 0.6935], ["O", 0.4124, 0.1296, 0.6218], ["Al", 0.0788, 0.7892, 0.7095], ["O", 0.2106, 0.8374, 0.7265], ["Ti", 0.435, 0.6705, 0.6113], ["O", 0.2446, 0.7012, 0.8018], ["Al", 0.7338, 0.5899, 0.6877], ["O", 0.5097, 0.7315, 0.659], ["O", 0.449, 0.4794, 0.763], ["O", 0.3802, 0.1857, 0.5323], ["Al", 0.0913, 0.2449, 0.6081], ["Al", 0.1455, 0.6977, 0.5357], ["O", 0.6769, 0.4741, 0.7935], ["Al", 0.8271, 0.0522, 0.9051], ["O", 0.0552, 0.4355, 0.5284], ["O", 0.869, 0.8293, 0.8308], ["O", 0.7352, 0.7285, 0.6627], ["O", 0.9887, 0.0922, 0.7772], ["O", 0.6271, 0.127, 0.9876], ["Ti", 0.3391, 0.4932, 0.7269], ["O", 0.0773, 0.6002, 0.6311], ["O", 0.7869, 0.6567, 0.5867], ["O", 0.5184, 0.0659, 0.9151], ["O", 0.1138, 0.7886, 0.5776], ["Al", 0.5148, 0.2235, 0.6115], ["O", 0.6948, 0.4905, 0.6494], ["O", 0.4903, 0.4701, 0.5197], ["Al", 0.003, 0.4767, 0.6293], ["Al", 0.973, 0.5391, 0.7114], ["O", 0.6386, 0.0056, 0.4975], ["O", 0.6575, 0.3816, 0.8847], ["O", 0.1594, 0.4785, 0.8311], ["O", 0.2015, 0.433, 0.7423], ["O", 0.2879, 0.3834, 0.553], ["Al", 0.1047, 0.0843, 0.5449], ["O", 0.452, 0.099, 0.8236], ["O", 0.6254, 0.1453, 0.5917], ["O", 0.6582, 0.3892, 0.7232], ["Ti", 0.5966, 0.4397, 0.8412], ["O", 0.1923, 0.5945, 0.5666], ["Al", 0.4438, 0.9852, 0.6305], ["O", 0.7478, 0.0022, 0.8628], ["Al", 0.2267, 0.9304, 0.6819], ["Ti", 0.8545, 0.2874, 0.9253], ["O", 0.2978, 0.4017, 0.6769], ["O", 0.3853, 0.346, 0.4756], ["O", 0.1114, 0.2996, 0.898], ["O", 0.0945, 0.6393, 0.4892], ["O", 0.0671, 0.068, 0.4952], ["O", 0.1401, 0.8066, 0.6568], ["O", 0.9632, 0.1092, 0.6995], ["Ti", 0.7314, 0.8903, 0.8313], ["O", 0.945, 0.8568, 0.9909], ["O", 0.9866, 0.8925, 0.7252], ["O", 0.1031, 0.3899, 0.6036], ["O", 0.5256, 0.3231, 0.6506], ["O", 0.3265, 0.6392, 0.7228], ["O", 0.5879, 0.9475, 0.6396], ["Al", 0.7811, 0.5106, 0.604], ["Ti", 0.2032, 0.9806, 0.8514], ["O", 0.4527, 0.5098, 0.6054], ["O", 0.036, 0.4333, 0.6802], ["O", 0.6419, 0.857, 0.7183], ["Al", 0.0807, 0.162, 0.918], ["O", 0.6182, 0.6179, 0.7227], ["O", 0.2407, 0.7783, 0.5097], ["O", 0.1079, 0.1505, 0.9727], ["O", 0.7637, 0.3662, 0.9629], ["O", 0.5502, 0.2925, 0.9506], ["O", 0.9898, 0.4713, 0.7588], ["O", 0.7204, 0.7692, 0.511], ["Ti", 0.3269, 0.1029, 0.5701], ["O", 0.2094, 0.0632, 0.8042], ["O", 0.1201, 0.0012, 0.6498], ["Ti", 0.4009, 0.2325, 0.8149], ["O", 0.6548, 0.5389, 0.9522], ["O", 0.6721, 0.7804, 0.8725], ["Al", 0.474, 0.6558, 0.7054], ["Al", 0.421, 0.4309, 0.6496], ["O", 0.9789, 0.3289, 0.9612], ["Al", 0.6815, 0.0099, 0.6023], ["O", 0.5144, 0.3143, 0.5697], ["Al", 0.5525, 0.5036, 0.5659], ["O", 0.571, 0.652, 0.5719], ["Ti", 0.9072, 0.5314, 0.8675], ["O", 0.4257, 0.8935, 0.4978], ["O", 0.5437, 0.7319, 0.9457], ["Al", 0.405, 0.3358, 0.5316], ["O", 0.8077, 0.0549, 0.6215], ["O", 0.7877, 0.9711, 0.7774], ["O", 0.8631, 0.8994, 0.4803], ["O", 0.3557, 0.9254, 0.6628], ["O", 0.7518, 0.2597, 0.6616], ["Ti", 0.913, 0.0081, 0.7422], ["O", 0.6718, 0.2606, 0.5051], ["O", 0.5743, 0.5807, 0.8578], ["O", 0.1947, 0.4568, 0.9542], ["Al", 0.685, 0.6611, 0.841], ["Ti", 0.6607, 0.6858, 0.922], ["O", 0.904, 0.4427, 0.5902], ["O", 0.8281, 0.5349, 0.7234], ["O", 0.0124, 0.2171, 0.5559], ["O", 0.1492, 0.2392, 0.6584], ["Ti", 0.6768, 0.2791, 0.5572], ["Al", 0.64, 0.4006, 0.9358], ["O", 0.7864, 0.9794, 0.9515], ["O", 0.876, 0.4758, 0.8196], ["Al", 0.9374, 0.3475, 0.5466], ["O", 0.3266, 0.9419, 0.8774], ["O", 0.3998, 0.8961, 0.9676], ["O", 0.0166, 0.5249, 0.913], ["O", 0.1942, 0.6592, 0.8924], ["O", 0.6844, 0.4415, 0.5703], ["O", 0.8839, 0.3766, 0.4952], ["O", 0.1071, 0.2409, 0.7328], ["Ti", 0.7511, 0.94, 0.5205], ["Al", 0.6223, 0.8216, 0.6671], ["Al", 0.6043, 0.7779, 0.7628], ["O", 0.0804, 0.3017, 0.8064], ["Al", 0.8527, 0.7105, 0.6311], ["O", 0.6978, 0.7186, 0.7943], ["Ti", 0.1598, 0.6366, 0.8413], ["O", 0.3121, 0.6379, 0.6392], ["Ti", 0.9806, 0.8177, 0.8646], ["Al", 0.4785, 0.9936, 0.79], ["O", 0.5956, 0.9032, 0.795], ["Ti", 0.0501, 0.8977, 0.6133], ["O", 0.7737, 0.0536, 0.7065], ["Al", 0.108, 0.4326, 0.7824], ["O", 0.8678, 0.2956, 0.7635], ["O", 0.1143, 0.6551, 0.9803], ["Ti", 0.213, 0.1412, 0.7591], ["O", 0.1347, 0.0676, 0.8852], ["O", 0.9364, 0.1529, 0.914], ["Ti", 0.1809, 0.6857, 0.6195], ["O", 0.6939, 0.8825, 0.5739], ["O", 0.2988, 0.0834, 0.9454], ["O", 0.0325, 0.6628, 0.7152], ["O", 0.2891, 0.2715, 0.8462], ["Ti", 0.8761, 0.8464, 0.945], ["O", 0.7674, 0.7439, 0.9517], ["O", 0.1895, 0.1595, 0.5822], ["O", 0.8193, 0.2573, 0.567], ["O", 0.0122, 0.0099, 0.5779], ["Al", 0.6854, 0.7353, 0.5609], ["Al", 0.1712, 0.4514, 0.5614], ["O", 0.8177, 0.0494, 0.5441], ["Al", 0.0851, 0.6466, 0.9273], ["O", 0.8816, 0.5772, 0.6497], ["Al", 0.6073, 0.1598, 0.9343], ["Al", 0.9946, 0.2327, 0.7698], ["O", 0.8851, 0.3811, 0.8883], ["O", 0.7848, 0.6055, 0.8764], ["O", 0.1104, 0.8599, 0.8453]]}, "structure_after_r2scan": {"lattice_angstrom": [[12.272, 0.0, 0.0], [0.0, 12.272, 0.0], [0.0, 0.0, 32.958]], "sites_fractional": [["Ga", 0.9759, 0.9925, 0.4635], ["Ga", 0.2861, 0.2611, 0.4504], ["Ga", 0.0144, 0.4872, 0.4795], ["Ga", 0.2013, 0.7215, 0.4588], ["Ga", 0.5198, 0.9656, 0.4659], ["Ga", 0.7781, 0.2953, 0.4679], ["Ga", 0.4747, 0.4687, 0.4654], ["Ga", 0.7852, 0.7701, 0.4611], ["Sb", 0.1225, 0.3726, 0.4211], ["Sb", 0.393, 0.1025, 0.4197], ["Sb", 0.111, 0.8761, 0.4167], ["Sb", 0.3657, 0.619, 0.4226], ["Sb", 0.63, 0.3847, 0.4189], ["Sb", 0.8643, 0.1343, 0.421], ["Sb", 0.6337, 0.8584, 0.413], ["Sb", 0.8889, 0.6117, 0.4245], ["Ga", 0.9968, 0.2465, 0.3734], ["Ga", 0.2495, 0.9968, 0.3729], ["Ga", 0.9956, 0.7437, 0.372], ["Ga", 0.2474, 0.497, 0.3727], ["Ga", 0.5046, 0.2493, 0.3738], ["Ga", 0.7495, 0.0037, 0.3722], ["Ga", 0.4926, 0.741, 0.3721], ["Ga", 0.7536, 0.5071, 0.3729], ["Sb", 0.125, 0.125, 0.3258], ["Sb", 0.375, 0.375, 0.3258], ["Sb", 0.125, 0.625, 0.3258], ["Sb", 0.375, 0.875, 0.3258], ["Sb", 0.625, 0.125, 0.3258], ["Sb", 0.875, 0.375, 0.3258], ["Sb", 0.625, 0.625, 0.3258], ["Sb", 0.875, 0.875, 0.3258], ["Ga", 0.0, 0.0, 0.2793], ["Ga", 0.25, 0.25, 0.2793], ["Ga", 0.0, 0.5, 0.2793], ["Ga", 0.25, 0.75, 0.2793], ["Ga", 0.5, 0.0, 0.2793], ["Ga", 0.75, 0.25, 0.2793], ["Ga", 0.5, 0.5, 0.2793], ["Ga", 0.75, 0.75, 0.2793], ["Sb", 0.125, 0.375, 0.2327], ["Sb", 0.375, 0.125, 0.2327], ["Sb", 0.125, 0.875, 0.2327], ["Sb", 0.375, 0.625, 0.2327], ["Sb", 0.625, 0.375, 0.2327], ["Sb", 0.875, 0.125, 0.2327], ["Sb", 0.625, 0.875, 0.2327], ["Sb", 0.875, 0.625, 0.2327], ["Ga", 0.0, 0.25, 0.1862], ["Ga", 0.25, 0.0, 0.1862], ["Ga", 0.0, 0.75, 0.1862], ["Ga", 0.25, 0.5, 0.1862], ["Ga", 0.5, 0.25, 0.1862], ["Ga", 0.75, 0.0, 0.1862], ["Ga", 0.5, 0.75, 0.1862], ["Ga", 0.75, 0.5, 0.1862], ["Sb", 0.125, 0.125, 0.1396], ["Sb", 0.375, 0.375, 0.1396], ["Sb", 0.125, 0.625, 0.1396], ["Sb", 0.375, 0.875, 0.1396], ["Sb", 0.625, 0.125, 0.1396], ["Sb", 0.875, 0.375, 0.1396], ["Sb", 0.625, 0.625, 0.1396], ["Sb", 0.875, 0.875, 0.1396], ["Ga", 0.0033, 0.9978, 0.0922], ["Ga", 0.2531, 0.2518, 0.0946], ["Ga", 0.9952, 0.499, 0.0943], ["Ga", 0.2573, 0.7514, 0.0917], ["Ga", 0.4985, 0.9991, 0.0912], ["Ga", 0.7542, 0.2489, 0.0939], ["Ga", 0.4907, 0.509, 0.0919], ["Ga", 0.7482, 0.7482, 0.091], ["Sb", 0.1284, 0.3808, 0.0509], ["Sb", 0.3765, 0.1368, 0.0449], ["Sb", 0.1514, 0.8979, 0.0466], ["Sb", 0.3721, 0.6331, 0.0383], ["Sb", 0.6303, 0.3857, 0.0515], ["Sb", 0.8767, 0.1242, 0.046], ["Sb", 0.6217, 0.873, 0.0437], ["Sb", 0.8758, 0.6189, 0.0439], ["Ga", 0.0221, 0.24, 0.0057], ["Ga", 0.2272, 0.0629, 0.9929], ["Ga", 0.0315, 0.7469, 0.0149], ["Ga", 0.2068, 0.5329, 0.9999], ["Ga", 0.5379, 0.2397, 0.0062], ["Ga", 0.731, 0.0188, 0.0016], ["Ga", 0.4781, 0.7848, 0.9917], ["Ga", 0.7485, 0.4901, 0.9962], ["O", 0.01, 0.6496, 0.8469], ["O", 0.7384, 0.1704, 0.9148], ["Ti", 0.8315, 0.4345, 0.7696], ["O", 0.4154, 0.9643, 0.5769], ["O", 0.9843, 0.7448, 0.9185], ["Al", 0.8986, 0.1212, 0.5837], ["Ti", 0.6677, 0.9902, 0.7428], ["O", 0.2344, 0.9918, 0.5428], ["O", 0.9269, 0.823, 0.6277], ["Al", 0.1618, 0.3277, 0.8495], ["O", 0.3586, 0.8986, 0.7863], ["O", 0.3671, 0.7567, 0.5775], ["Ti", 0.3117, 0.7756, 0.7628], ["Al", 0.5856, 0.4867, 0.7509], ["Ti", 0.843, 0.1466, 0.6673], ["O", 0.4623, 0.5147, 0.6898], ["Al", 0.0763, 0.4018, 0.9333], ["Ti", 0.3366, 0.8739, 0.5387], ["O", 0.5041, 0.3281, 0.8225], ["Ti", 0.393, 0.9834, 0.9248], ["O", 0.5397, 0.0526, 0.7502], ["O", 0.2081, 0.0529, 0.7115], ["O", 0.465, 0.7494, 0.7473], ["O", 0.9616, 0.1842, 0.6299], ["O", 0.9242, 0.9292, 0.899], ["O", 0.3429, 0.2177, 0.761], ["Al", 0.0971, 0.1139, 0.6814], ["Al", 0.6553, 0.3595, 0.6735], ["Al", 0.158, 0.3509, 0.6949], ["O", 0.4134, 0.126, 0.6209], ["Al", 0.0768, 0.7883, 0.7092], ["O", 0.2097, 0.8349, 0.7258], ["Ti", 0.4362, 0.6666, 0.6109], ["O", 0.2401, 0.6963, 0.8019], ["Al", 0.726, 0.5886, 0.6897], ["O", 0.5096, 0.7281, 0.6589], ["O", 0.4473, 0.4815, 0.7655], ["O", 0.3799, 0.1824, 0.5324], ["Al", 0.0916, 0.2415, 0.6095], ["Al", 0.1449, 0.6932, 0.5361], ["O", 0.6794, 0.4733, 0.7939], ["Al", 0.8257, 0.0469, 0.9048], ["O", 0.0546, 0.4321, 0.5296], ["O", 0.866, 0.8208, 0.8321], ["O", 0.7342, 0.723, 0.6634], ["O", 0.975, 0.0884, 0.781], ["O", 0.6263, 0.1228, 0.9878], ["Ti", 0.3376, 0.4891, 0.729], ["O", 0.0834, 0.5941, 0.632], ["O", 0.7881, 0.6485, 0.5878], ["O", 0.5179, 0.0574, 0.9163], ["O", 0.112, 0.7837, 0.5778], ["Al", 0.5153, 0.221, 0.6124], ["O", 0.695, 0.4885, 0.6509], ["O", 0.4908, 0.4668, 0.5207], ["Al", 0.005, 0.473, 0.63], ["Al", 0.9681, 0.5393, 0.7099], ["O", 0.634, 0.9948, 0.5004], ["O", 0.6572, 0.375, 0.8843], ["O", 0.1578, 0.4749, 0.8317], ["O", 0.1991, 0.4291, 0.7437], ["O", 0.2873, 0.3792, 0.5522], ["Al", 0.1025, 0.0813, 0.5462], ["O", 0.4468, 0.0915, 0.8253], ["O", 0.627, 0.1444, 0.5929], ["O", 0.6514, 0.3882, 0.7239], ["Ti", 0.5969, 0.4309, 0.8402], ["O", 0.1943, 0.5907, 0.5669], ["Al", 0.4467, 0.9818, 0.6294], ["O", 0.7452, 0.993, 0.8631], ["Al", 0.2269, 0.9269, 0.6807], ["Ti", 0.8537, 0.2814, 0.9256], ["O", 0.2965, 0.3978, 0.6786], ["O", 0.3884, 0.3432, 0.4758], ["O", 0.1114, 0.2961, 0.8982], ["O", 0.094, 0.635, 0.4897], ["O", 0.0617, 0.0656, 0.4969], ["O", 0.1405, 0.8031, 0.6564], ["O", 0.9638, 0.108, 0.7025], ["Ti", 0.7291, 0.8819, 0.8311], ["O", 0.9482, 0.8562, 0.9908], ["O", 0.987, 0.8923, 0.7259], ["O", 0.1054, 0.3861, 0.6045], ["O", 0.5244, 0.3207, 0.6514], ["O", 0.322, 0.6343, 0.7239], ["O", 0.5898, 0.9453, 0.6387], ["Al", 0.782, 0.504, 0.6056], ["Ti", 0.2027, 0.9808, 0.85], ["O", 0.4515, 0.5047, 0.6071], ["O", 0.0347, 0.4294, 0.6812], ["O", 0.6407, 0.853, 0.7181], ["Al", 0.0799, 0.1587, 0.9178], ["O", 0.6129, 0.6188, 0.7246], ["O", 0.2386, 0.7751, 0.5102], ["O", 0.1072, 0.1461, 0.9724], ["O", 0.7627, 0.3595, 0.963], ["O", 0.5499, 0.2871, 0.9503], ["O", 0.9882, 0.4759, 0.7585], ["O", 0.7208, 0.7627, 0.5122], ["Ti", 0.3262, 0.0991, 0.5699], ["O", 0.2078, 0.0676, 0.8026], ["O", 0.1167, 0.996, 0.6496], ["Ti", 0.4002, 0.2255, 0.814], ["O", 0.6557, 0.5328, 0.9518], ["O", 0.6676, 0.7701, 0.8734], ["Al", 0.4677, 0.6548, 0.7052], ["Al", 0.4196, 0.4278, 0.6515], ["O", 0.9778, 0.3244, 0.9612], ["Al", 0.6908, 0.0083, 0.6], ["O", 0.5144, 0.3125, 0.5705], ["Al", 0.5516, 0.4932, 0.5677], ["O", 0.5709, 0.6431, 0.5731], ["Ti", 0.9059, 0.5268, 0.8685], ["O", 0.4222, 0.89, 0.4967], ["O", 0.5458, 0.7261, 0.9473], ["Al", 0.406, 0.3327, 0.5316], ["O", 0.8083, 0.0499, 0.6272], ["O", 0.7827, 0.9591, 0.7781], ["O", 0.8603, 0.8984, 0.4828], ["O", 0.3553, 0.9231, 0.661], ["O", 0.7522, 0.2592, 0.663], ["Ti", 0.9087, 0.0048, 0.744], ["O", 0.6721, 0.2577, 0.506], ["O", 0.5667, 0.5697, 0.8553], ["O", 0.1931, 0.4517, 0.9551], ["Al", 0.6787, 0.6517, 0.8412], ["Ti", 0.6631, 0.6819, 0.9233], ["O", 0.9048, 0.4363, 0.5915], ["O", 0.8239, 0.5347, 0.7237], ["O", 0.0124, 0.2132, 0.558], ["O", 0.1476, 0.2356, 0.6604], ["Ti", 0.6781, 0.2742, 0.5581], ["Al", 0.6397, 0.3947, 0.9353], ["O", 0.7864, 0.9754, 0.9517], ["O", 0.8801, 0.4709, 0.8205], ["Al", 0.9373, 0.3425, 0.5476], ["O", 0.3213, 0.9386, 0.8777], ["O", 0.3969, 0.8883, 0.9673], ["O", 0.015, 0.5216, 0.9141], ["O", 0.1938, 0.655, 0.8932], ["O", 0.6856, 0.4352, 0.5721], ["O", 0.8838, 0.3725, 0.4963], ["O", 0.1093, 0.2367, 0.7358], ["Ti", 0.7461, 0.9295, 0.5226], ["Al", 0.6222, 0.8198, 0.6664], ["Al", 0.6009, 0.7706, 0.7621], ["O", 0.072, 0.3027, 0.808], ["Al", 0.8526, 0.7037, 0.6323], ["O", 0.693, 0.7141, 0.7953], ["Ti", 0.1589, 0.631, 0.8423], ["O", 0.3147, 0.6352, 0.6404], ["Ti", 0.9804, 0.8144, 0.865], ["Al", 0.4738, 0.9846, 0.7922], ["O", 0.5897, 0.894, 0.7959], ["Ti", 0.0481, 0.8913, 0.6132], ["O", 0.7719, 0.0553, 0.7103], ["Al", 0.1029, 0.4313, 0.7831], ["O", 0.87, 0.2962, 0.7628], ["O", 0.1131, 0.6518, 0.9807], ["Ti", 0.221, 0.1399, 0.7567], ["O", 0.1349, 0.068, 0.8838], ["O", 0.9357, 0.1475, 0.914], ["Ti", 0.1846, 0.6815, 0.6197], ["O", 0.6926, 0.8695, 0.576], ["O", 0.2983, 0.0787, 0.9455], ["O", 0.0274, 0.6631, 0.7141], ["O", 0.2876, 0.2714, 0.8438], ["Ti", 0.8776, 0.8441, 0.9455], ["O", 0.7703, 0.7391, 0.9528], ["O", 0.1892, 0.1547, 0.5838], ["O", 0.8205, 0.2504, 0.568], ["O", 0.0077, 0.0062, 0.5786], ["Al", 0.6855, 0.7257, 0.562], ["Al", 0.1716, 0.4475, 0.5619], ["O", 0.7973, 0.0395, 0.5537], ["Al", 0.0843, 0.6432, 0.9278], ["O", 0.8875, 0.5715, 0.6505], ["Al", 0.6061, 0.1539, 0.9346], ["Al", 0.9935, 0.2267, 0.7715], ["O", 0.885, 0.3772, 0.8893], ["O", 0.7801, 0.597, 0.8765], ["O", 0.1081, 0.8619, 0.845]]}, "definitions": "The barrier for holes is the channel's valence edge less the insulator's, and that for electrons is the insulator's conduction edge less the channel's. By our own rule, the glass's valence edge passes over one filled level for every 20 anions, which in oxides usually puts it 0.2 to 0.7 eV under the highest, and with nitrogen can put it further. Its conduction edge passes over up to as many empty levels that are spread over fewer than ten atoms.", "run_times": ["r²SCAN and HSE06 on the channel's crystal in our DFT code (8 atoms): 64 s on 16 vCPUs (AMD EPYC).", "melt, quench and vibrations of the glass with PET-MAD, 6 runs (116 atoms): 2,642 to 3,675 s each on 4 vCPUs (AMD EPYC).", "r²SCAN relaxation of the glass in our DFT code, 6 runs (116 atoms): 158 to 396 s each on 16 vCPUs (AMD EPYC, Intel Xeon).", "levels of the glass in our DFT code, once with HSE06 and twice with dielectric-dependent PBE0, 6 runs (116 atoms): 231 to 496 s each on 16 vCPUs (AMD EPYC, Intel Xeon).", "melt and quench of the insulator on the channel with PET-MAD, 10 runs (270 atoms): 803 to 1,779 s each on 16 vCPUs (AMD EPYC, Intel Xeon).", "r²SCAN relaxation of the stack in our DFT code, 10 runs (270 atoms): 273 to 785 s each on 16 vCPUs (AMD EPYC, Intel Xeon)."]}